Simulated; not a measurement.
{"material": "amorphous Ni₆₃Ti₂₁P₁₆", "family": "amorphous metals", "design": {"base": "Ni", "second": "Ti", "second_percent": 21, "third": "P", "third_percent": 16, "fourth": null, "fourth_percent": 0}, "nominal_atomic_percent": {"Ni": 63.0, "P": 16.0, "Ti": 21.0}, "method": "The learned potential PET-MAD-S 1.6 cooled 6 melts of about 100 atoms (starting temperature 1600 to 1800 K) at 18 to 20 K/ps, with its pressure corrected to DFT's, to 45% of their starting temperature, and then to 300 K in a few ps. r²SCAN then relaxed each glass's atoms and volume at 0 K. So fast a quench leaves more disorder than a real glass has, and the composition may really crystallise or unmix. VASP then calculated the cells in r²SCAN at one k-point, without spin. A cell counts as relaxed if no force is over 0.15 eV/Å. For the moduli, our DFT code relaxed the atoms of each cell further, to a tolerance of 0.01 eV/Å, in r²SCAN at one k-point, at VASP's volume and with spin treated as in VASP. In the cells that gave moduli, atoms moved by up to 1.09 Å, so some of the moduli are of a slightly different structure from the other values'. Our DFT code then relaxed the atoms again under each of six strains, at ±1%. A cell gives no moduli if an atom then moves by over 0.15 Å. The cells that stay elastic may be stiffer than the others. A standard error from two or three cells can be far too small. One k-point is coarse for a metal, so a finer mesh could move the moduli either way. The moduli are Voigt's averages, an upper bound. Neighbours are counted within the mean of their solid-angle shells (but within 0.4 Å of the sum of their covalent radii for a pair of B or P with B, Si, P or Ge), and their means are over the atoms. The mean bond length averages each kind of bond's median. In the list of neighbours alone, the pairs of Ti with any metal are instead counted up to the first minimum in each pair's radial distribution function, pooled over our metallic glasses: 3.56 Å for Ni–Ti and 3.84 Å for Ti–Ti. Those minima are broad, and cutoffs that were 0.1 Å shorter would lower the count around Ti by 2%. The longest of those pairs needn't touch. The solid-angle shells leave out a large atom's furthest neighbours, so the mean coordination number is under this list's average of 12.6, and the mean bond length is shorter than it would be over this list's pairs. Counts up to those minima weren't in the check against measurements. The formation energy is from the elements' crystals and molecules, whose runs had their own cutoff and k-meshes, with no correction.", "check_against_measurements": {"summary": "Against measurements on amorphous metals, this method's mean error, and its root-mean-square error in a change, were: density 3% high and 9% (31 cases); Young's modulus 9% low and 17% (58 cases, and 2 with no value). Over amorphous materials of all sorts, they were 1% high and 2% for 50 bond lengths, and 1% high and 13% for 53 coordination numbers. No formation energy or thermal conductivity was compared. Magnetisations were compared almost only for alloys rich in Fe, Co and Ni. The spins start parallel, so a dilute alloy can keep a moment here and really be no ferromagnet, as Co₄₅Y₅₅ did, with 0.12 T. Moduli for which DFT relaxed the atoms under strain, as here, weren't compared with measurements. In those that were, a learned potential proposed how the atoms shift, which relaxes them less fully, and so gives stiffer values. So this record's method is probably further below measured moduli, on average, than that comparison shows.", "properties": {"density": {"bar": "missed, with an error in a change of 9%, against a bar of 5.5% and 80% for predicting no change", "least_change_taken_as_resolved": "10%"}, "Young's modulus": {"bar": "unchecked", "least_change_taken_as_resolved": "22%"}}}, "density_g_per_cm3": {"mean": 7.275, "standard_error": 0.014, "cells": 6}, "youngs_modulus_gpa": {"mean": 121.788, "standard_error": 9.623, "cells": 3}, "mean_coordination": {"mean": 11.863, "standard_error": 0.043, "cells": 6}, "mean_bond_length_angstrom": {"mean": 2.544, "standard_error": 0.002, "cells": 6}, "formation_energy_ev_per_atom": {"mean": -0.471, "standard_error": 0.005, "cells": 6}, "reuss_lower_bound_on_youngs_modulus_gpa": 96.609, "neighbours": {"Ni": {"Ni": {"number": 6.952, "median_distance_angstrom": 2.534}, "P": {"number": 1.675, "median_distance_angstrom": 2.259}, "Ti": {"number": 3.601, "median_distance_angstrom": 2.669}}, "P": {"Ni": {"number": 6.594, "median_distance_angstrom": 2.259}, "Ti": {"number": 3.073, "median_distance_angstrom": 2.647}}, "Ti": {"Ni": {"number": 10.802, "median_distance_angstrom": 2.669}, "P": {"number": 2.341, "median_distance_angstrom": 2.647}, "Ti": {"number": 2.905, "median_distance_angstrom": 3.258}}}, "notes_on_the_results": {"remarks": ["Cell 4 gave no elastic constants. An atom moved by over 0.15 Å under a strain of 1%, which doesn't count as elastic.", "Cell 5 gave no elastic constants. An atom moved by over 0.15 Å under a strain of 1%, which doesn't count as elastic.", "Cell 6 gave no elastic constants. An atom moved by over 0.15 Å under a strain of 1%, which doesn't count as elastic."]}, "run_times": ["tight r²SCAN relaxation in our DFT code, 6 runs (100 atoms): 29 to 71 s each on 16 vCPUs (AMD EPYC).", "r²SCAN relaxations in our DFT code at a strain of each sign, 26 runs (100 atoms): 53 to 153 s each on 16 vCPUs (AMD EPYC, Intel Xeon)."]}